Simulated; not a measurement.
{"formula": "MnPt2", "space_group": "I4_1/amd", "property": "electric field gradients and quadrupole couplings", "method": {"name": "r²SCAN", "program": "dft", "known_error": "These runs use the DFT code's usual PAW data, as the ground state did."}, "notes": ["The gradients are for atoms at rest. Vzz is the tensor's principal value of largest size. A coupling is the size of eQVzz/h, for the isotope's tabulated quadrupole moment Q (Stone, IAEA, INDC(NDS)-0833, 2021). A site's number counts its element's sites in the structure's order.", "Spin–orbit coupling is left out, which can move the gradients at and beside Pt. In our tests it moved some heavy elements' by next to nothing, and Bi's in Bi₂Se₃ by over half.", "The gradients are those of the magnetic state, whose order, uneven filling of the orbitals or slight distortion can give a site a gradient or an asymmetry that the structure's symmetry forbids. Where it makes a site's atoms differ, the largest is given. An NQR line leaves out the hyperfine field of that order, which would split it.", "The remaining notes are on the crystal's structure and ground state.", "r²SCAN can give a metal moments that are too large, or that the real one lacks, and can choose the wrong order.", "r²SCAN's large moments on Mn made several metals' volumes over 5% too large in our tests."], "caution": "Some of these results are doubtful; see the notes after them.", "structure": {"origin_choice": 2, "cell": {"a": 3.897, "c": 23.581}, "sites": [["Mn", "8e", 0, 0.25, 0.2933], ["Pt", "8e", 0, 0.25, 0.1235], ["Pt", "8e", 0, 0.25, 0.7901]], "relaxed_in": "r²SCAN", "starting_structure": "a calculated one from the Alexandria database"}, "values": {"sites": {"Mn": {"Vzz_1e21_V_per_m2": -1.5, "asymmetry": 0.54, "isotope": "55Mn", "quadrupole_coupling_size_MHz": 12.0, "highest_NQR_line_MHz": 3.41}, "Pt1": {"Vzz_1e21_V_per_m2": 5.21, "asymmetry": 0.39, "Vzz_axis": "along c"}, "Pt2": {"Vzz_1e21_V_per_m2": 6.49, "asymmetry": 0.6, "Vzz_axis": "at right angles to c"}}}, "ground_state": {"method": "r²SCAN", "program": "dft", "energy_above_hull_meV_per_atom": 1, "magnetic_order": "antiferromagnetic"}, "notes_on_the_results": {"notes": ["By Löwdin's projections in the DFT code, Pt1's d orbitals hold 9.05 electrons, and dxy + dx²−y² − (dxz + dyz)/2 − dz² is −0.06, with z along the axis of Vzz; Pt2's d orbitals hold 9.08 electrons, and dxy + dx²−y² − (dxz + dyz)/2 − dz² is −0.11, with z along the axis of Vzz. These counts move charge from anions to cations, so they compare only between sites with like neighbours, and to about 0.03 electron. A positive imbalance makes Vzz more positive, but uneven p orbitals, which aren't counted, often outweigh it.", "The gradient at Pt1 and Pt2 is what is left of large parts that cancel.", "At Mn, a coarser mesh of k-points may change the gradient by up to a quarter, or by 0.04 × 10²¹ V/m² where it is small.", "We haven't compared a gradient at Pt1 and Pt2 with measurement, so the known error doesn't cover it."]}, "run_times": {"this_property": ["r²SCAN single point with electric field gradients (12 atoms, 1,024 k-points, spin-polarised): 97 s on 16 vCPUs (Intel Xeon).", "r²SCAN single point with electric field gradients on a coarser k-mesh as a check (12 atoms, 675 k-points, spin-polarised): 4.6 min on 4 vCPUs (Intel Xeon).", "r²SCAN single point (12 atoms, 675 k-points, spin-polarised): 61 s on 16 vCPUs (AMD EPYC).", "Together these used 61 vCPU-minutes."]}}